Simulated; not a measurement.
{"formula": "Zr0.25Th0.75Ge2", "space_group": "Cmcm", "property": "random alloy", "of": {"alloy": "Zr1-xThxGe2", "x": 0.75}, "method": {"name": "r²SCAN on a special quasirandom cell of 60 atoms, at 0 K and without the entropy of mixing", "program": "The DFT code, and icet 4.0 for the arrangement", "known_error": "We have no test on such alloys, and in our tests on eight alloys of two metals, the mixing energy missed the measured or fitted one by 17 meV per atom on average, and by 48 in Cu–Au."}, "notes": ["Neither end member was found to have moments, and the cell was calculated without spin.", "The distances are means over each shared site's 10 nearest atoms.", "The formation energy is relative to fcc Th, ω-Zr (lower in r²SCAN than its usual form) and diamond Ge.", "Thorium has no stable isotope, so this crystal is radioactive."], "values": {"mixing_energy_meV_per_atom": 40.9, "interaction_parameter_eV_per_shared_site": 0.654, "formation_energy_eV_per_atom": -0.603, "density_g_per_cm3": 8.47, "volume_Å3_per_atom": 22.36, "volume_above_vegards_law_percent": 0.8, "mean_nearest_neighbour_distances_Å": {"Zr–Ge": 3.02, "Th–Ge": 3.14}}, "structure": {"cell": {"a": 4.09, "b": 16.575, "c": 3.957}, "sites": [[{"Zr": 0.25, "Th": 0.75}, "4c", 0, 0.1086, 0.25], ["Ge", "4c", 0, 0.4503, 0.25], ["Ge", "4c", 0, 0.7491, 0.25]], "relaxed_in": "r²SCAN", "starting_structure": "one between the relaxed ZrGe2 and ThGe2, both begun in the structure of ZrGe2, which is a measured one from the Crystallography Open Database"}, "ground_state": {"method": "r²SCAN", "program": "dft", "energy_above_hull_meV_per_atom": 58}, "notes_on_the_results": {"notes": ["By a learned potential, ThGe2 would distort in this structure and gain 9 meV per atom. Its energy and volume leave that out, while the alloy's cell was free to distort, so the mixing energy may be too low, and the departure from Vegard's law may be the distortion's.", "Among measured and predicted phases the hull is of ThGe2 (Cmmm) and ZrGe2 (Cmcm), and lies 17 meV per atom below the end members in this structure, from which the mixing energy is taken.", "The mixing energy takes the end members on the cell's own k-points, and would be 41.1 meV per atom with them on their usual meshes. In our tests on small cells of metals, the k-points left errors of up to 4 meV per atom in the mixing energy.", "The structure is the supercell's average, in ZrGe2's symmetry, and the atoms lie up to 0.25 Å from its sites. A learned potential took the relaxation's first steps, and DFT finished it."]}, "run_times": {"this_property": ["r²SCAN single point, 5 runs (6 atoms): from 6 s (270 k-points, light settings) to 12 s (800 k-points) on 4 vCPUs (AMD EPYC), summing to 43 s.", "r²SCAN relaxation (6 atoms, 360 k-points, 6 steps): 14 s on 4 vCPUs (AMD EPYC).", "r²SCAN single point with band energies, 2 runs (6 atoms, 432 k-points): 8 s (bands at 302 k-points) and 11 s (bands at 1,074 k-points) on 16 vCPUs (AMD EPYC).", "r²SCAN single point with band energies, 2 runs (6 atoms, 432 k-points): 6 s (bands at 24 k-points) and 6 s (bands at 18 k-points) on 4 vCPUs (AMD EPYC).", "The learned potential PET-MAD, first guess at the structure, which DFT may not use (6 atoms): 13 s on 4 vCPUs (AMD EPYC).", "r²SCAN single point, 6 runs (6 atoms): from 8 s (64 k-points, spin-polarised) to 19 s (630 k-points) on 4 vCPUs (AMD EPYC), summing to 76 s.", "r²SCAN single point, 3 runs: from 15 s (6 atoms, 720 k-points) to 3.3 min (60 atoms, 72 k-points) on 16 vCPUs (AMD EPYC), summing to 3.9 min.", "r²SCAN relaxation, 2 runs (6 atoms, 5 steps): 10 s (100 k-points) and 17 s (270 k-points) on 4 vCPUs (AMD EPYC).", "r²SCAN relaxation (60 atoms, 36 k-points, 5 steps): 3.9 min on 16 vCPUs (AMD EPYC).", "r²SCAN single point with band energies (6 atoms, 320 k-points, bands at 274 k-points): 8 s on 16 vCPUs (AMD EPYC).", "The learned potential PET-MAD, relaxations of the shaken end members, with the choice of their supercell, 2 runs: 84 s (60 atoms) and 1.7 min (90 atoms) on 4 vCPUs (AMD EPYC).", "HSE06 single point with band energies, 2 runs (6 atoms, bands at 12 k-points): 22 s (100 k-points) and 23 s (189 k-points) on 16 vCPUs (AMD EPYC).", "icet and the learned potential PET-MAD, search for a special quasirandom structure, and its relaxation to start DFT from (60 atoms): 59 s on 4 vCPUs (AMD EPYC).", "Together these used 2.9 vCPU-hours.", "Its runs, timed or not, include those on its pure end members."]}}